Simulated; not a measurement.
{"formula": "RbLa(CO3)2", "space_group": "C2/c", "property": "spin–orbit splittings at the band edges", "method": {"name": "r²SCAN with spin–orbit coupling", "program": "dft", "known_error": "In our tests on 11 semiconductors with no atom heavier than tellurium, r²SCAN's split-off energies were typically 5% under the measured ones (in Carrier and Wei, arXiv:cond-mat/0403409), while its gaps are usually too narrow, and its spin splittings have had only one test against measurement (Sakano et al., arXiv:1205.3005)."}, "notes": ["The bands, and so the gap, were made self-consistent with spin–orbit coupling, with no atom moved.", "The crystal has an inversion, which with time reversal keeps every level twofold, so no band's spins are split.", "Coordinates of k are in the reciprocal axes of the conventional cell.", "The remaining notes are on the crystal's structure and ground state.", "The gap in r²SCAN is typically 20 to 30% too narrow, by our tests."], "structure": {"cell": {"a": 8.959, "b": 9.909, "c": 7.28, "beta": 111.8}, "sites": [["Rb", "4e", 0, 0.1238, 0.25], ["La", "4e", 0, 0.6052, 0.25], ["C", "8f", 0.2317, 0.3837, 0.2625], ["O", "8f", 0.0925, 0.3858, 0.1162], ["O", "8f", 0.1735, 0.2158, 0.7142], ["O", "8f", 0.2339, 0.0162, 0.6174]], "relaxed_in": "r²SCAN", "starting_structure": "a calculated one from the Open Quantum Materials Database"}, "values": {"r²SCAN_gap_without_the_coupling_eV": 4.88, "r²SCAN_gap_with_the_coupling_eV": 4.88, "valence_top_at": "zone-boundary point k = (0, 1, 0)", "conduction_bottom_at": "zone-boundary point k = (0, 1, 0)", "valence_spin_splitting_meV": 0, "valence_spin_splitting_coefficient_α_eV_Å": 0, "conduction_spin_splitting_meV": 0, "conduction_spin_splitting_coefficient_α_eV_Å": 0}, "ground_state": {"method": "r²SCAN", "program": "dft", "energy_above_hull_meV_per_atom": 0, "magnetic_order": "none"}, "notes_on_the_results": {"notes": ["Without the coupling, neither edge is a threefold level that lies clear of the other bands, so no split-off energy is given."]}, "run_times": {"this_property": ["r²SCAN+SOC single point with band energies (20 atoms, 36 k-points, with a search for the band edges over many further k-points): 19 s on 16 vCPUs (Intel Xeon)."]}}